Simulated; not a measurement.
{"title": "HF breaking the Si–O back bond of (*CH₂)₂(*O)SiF, with NH₃ as the proton's relay, on α-cristobalite SiO₂(101) with 4.9 single silanols per nm²", "sort": "cleavage of a back bond", "process": "chemical etching, by neutral molecules or atoms in a vacuum, with no ions, light or solvent", "equation": "(*CH₂)₂(*O)SiF + HF(g) + NH₃(g) → (*CH₂)₂SiF₂ + *OH + NH₃(g)", "notation": "A star marks an atom that is bound to the rest of the solid, a dot a dangling bond, and (g) one molecule or atom in the gas.", "surface": "α-cristobalite SiO₂(101) with 4.9 single silanols per nm². CH₂ took the place of two of the O atoms that bind the reacting atom to the solid. On the reacting Si atom, F took the place of OH.", "molecules": ["HF, hydrogen fluoride", "NH₃, ammonia"], "series": [{"series": "A molecule breaks one of a surface atom's bonds (the etchant: HF; the surface: α-cristobalite SiO₂(101) with 4.9 single silanols per nm²; the site: 1; the bond: to *O (a back bond); the atom's end groups: F; the atom's bonds to the solid: 3; the atom's replaced neighbours: 2 CH₂)", "what_changes": "the proton's relay", "here": "NH₃"}, {"series": "A molecule breaks one of a surface atom's bonds (the etchant: HF; the proton's relay: NH₃; the surface: α-cristobalite SiO₂(101) with 4.9 single silanols per nm²; the site: 1; the atom's end groups: F; the atom's bonds to the solid: 3; the atom's replaced neighbours: 2 CH₂; the kind of bond: one to the solid)", "what_changes": "the bond", "here": "to *O (a back bond)"}, {"series": "A molecule breaks one of a surface atom's bonds (the etchant: HF; the proton's relay: NH₃; the surface: α-cristobalite SiO₂(101) with 4.9 single silanols per nm²; the site: 1; the atom's end groups: F; the atom's bonds to the solid: 3; the kind of bond: one to the solid)", "what_changes": "the atom's replaced neighbours, and where an atom has unlike bonds the one that breaks", "here": "2 CH₂, bond to *O (a back bond)"}], "method": {"slab": "The slab was cut from the bulk crystal, with two sheets of tetrahedra. Its lowest layers are held at the bulk's places, and their cut bonds are capped with H. Its top was annealed with the learned potential PET-MAD-S 1.6, and r²SCAN+rVV10 then chose among several forms. For this record DFT relaxed all but the 40 held atoms of the slab's 115 (Si₃₂C₂H₁₉O₆₁F), in a periodic cell of 12.86 by 12.86 Å at 99° (1.63 nm²) that is 25 Å high. The cell's sides and the held atoms' places were set beforehand, with our DFT code, another plane-wave PAW code.", "dft": "Plane-wave PAW DFT in VASP 6.6.1, with a cutoff of 500 eV, the Γ point alone, Gaussian smearing of 0.01 eV and a dipole correction. Each gas is one molecule in a box, at the same cutoff. The PAW datasets are VASP's C_GW_new, F_GW_new, H_GW, N_GW_new, O_GW_new and Si, whose projectors are applied in real space on slabs. Structures were converged on r²SCAN+rVV10's own forces, to 0.03 eV/Å unless a doubt says otherwise, by our optimiser, in which a learned potential only chooses the next point. Each energy is then a single point from a fresh start, with its total moment held at a whole number. Where a closed shell on a slab had orbitals that polarise easily, or a narrow gap, a start with opposed moments was tried too, and a triplet if that won, if the gap was narrow or, in r²SCAN+rVV10, if one atom had filled and empty levels close together. A molecule with a small gap was tried at other total moments. Other methods began from r²SCAN+rVV10's moments, and on a slab kept an open shell's total. The lowest state is given, and that search can miss a lower one. The values in HSE06-D3(BJ), rev-vdW-DF2 and RPBE are such single points on r²SCAN+rVV10's structures, and not those methods' own minima or saddles. RPBE has no dispersion term, so can put a state that dispersion binds, as it does a large adsorbed molecule, far too high. Short launches in RPBE start each run, seed its spins, and print the charges of r²SCAN+rVV10's orbitals, which they then hold still. Their energies and forces, of which VASP can warn, aren't used. HSE06's exact exchange is on VASP's coarser grid (PRECFOCK = Fast), which by an estimate puts about 1% of such cases off by 0.02 to 0.05 eV, or over 10% of a small value.", "search": "Paths were searched with the potential PET-MAD (PET-MAD-S 1.6, learned from r²SCAN without spin), with D3(BJ) added. From 1 choice of reacting atoms it relaxed 174 poses with the bonds half made, tried to climb from 3 of them to saddles, and drove the bonds from 16 other starts, and found 18 paths, repeats included. 4 of the lowest paths were then tried in DFT. The record gives one that runs downhill from the gas if there is one, and otherwise the lowest, preferring those without side reactions. Each saddle has a negative curvature in DFT, and was followed down on both sides. A lower path, or another reaction altogether, may exist. Any barrier between the gas and the path's start wasn't searched for in DFT. Beside those counts, a second search from 21 new starts, with another learned potential, offered DFT one further path. The path that is given came from it. The lowest product was also sought by a second search, from new starts. Adsorbed forms were then sought again, by 234 relaxations on PET-MAD, this time also keeping those in which a proton passes to a base. DFT relaxed 2 of the new forms, which gave the adsorbed complex.", "clusters": "A value “on a cluster” is the slab's in HSE06-D3(BJ), plus the named method's less HSE06-D3(BJ)'s on C2H13F2NOSi2, which is cut from each structure around the reacting atoms, with H on its 5 cut bonds. A gas is its own cluster. Those runs are PySCF's, all-electron and scalar-relativistic (X2C), with density fitting and no counterpoise correction. The functionals are in x2c-TZVPPall with added diffuse functions, and the VV10 and rVV10 terms are evaluated on densities that were converged without them. CCSD(T) is on restricted Hartree–Fock orbitals in x2c-TZVPPall, with a frozen core, and without the empty natural orbitals that MP2 and HSE06 hardly fill. MP2 adds those orbitals and the step to x2c-QZVPPall with diffuse functions, without extrapolating. Whatever the cluster leaves out, such as most of a molecule's binding by dispersion, stays the hybrid's. As a test of the cut, the change from r²SCAN+rVV10 to HSE06-D3(BJ) in the barrier differs by 0.09 eV between cluster and slab, or 6% of that value. In six steps of deposition, ωB97M-V's values on a cluster lay a mean 0.07 eV (6%) from its values on the whole slab in our DFT code, mostly binding more, and 0.19 eV (25%) for one adsorption.", "zero_point_terms": "They are harmonic, from the vibrations of 16 atoms at and around the reacting bonds, with all the others held. DFT's are from central differences of 0.03 Å, which soften the turning of an X–H, so that a free H₂'s or HF's reads up to about 200i cm⁻¹. "}, "known_errors": ["Where 17 saddles from the same search were set against experiments, mostly for small molecules on silicon and metals, r²SCAN+rVV10's energy from the gas was off by 0.38 eV on average (70% of their mean size), and too low in 16. Against seven measured activation energies of eliminations from silanes, halodisilanes and germanes in the gas, r²SCAN+rVV10 with zero-point terms was off by 0.18 eV on average (8%), and missed our mark on the changes between like reactions (0.28 eV off, or about 100% of their mean size). On those molecules ωB97M-V (7%) and CCSD(T) (5%) met our marks. The highest step of one atom's removal didn't predict the measured activation energies of eight whole etches of Si and SiO₂, and missed our mark. Three of those, all by halogens or their atoms, had a stage for which no path to a stable product was found, and the other five were off by 0.8 eV on average (about 80%). These checks, and any counts of repeated searches, are from calculations in our DFT code, another code. The quickest 26 of 28 steps that were searched afresh in both codes had the same sort of outcome, though in one a search found only a part of the path. Their r²SCAN+rVV10 barriers and other energies differed by a mean 0.018 eV (under 2%), and by at most 0.05 eV but for two reaction energies (0.13 and 0.28 eV), whose searches probably found different products. The other 2 weren't compared.", "In a random 44 steps with a whole barrier, a harder search from another seed moved that by a mean 0.04 eV (3%), and lowered no highest saddle by over 0.05 eV, but in two it found only a barrier 0.3 or 0.5 eV (5 or 48%) higher. Of eight with a partial or stray path, it lowered one by 1.05 eV (75% of those barriers' mean). Of 11 with no barrier, it gave a saddle in one. ", "Energies are electronic ones, extrapolated to no smearing, with no zero-point, thermal or entropy terms and no spin–orbit coupling. They hold for this slab and coverage, and the slab's size wasn't varied for this case.", "A lower adsorbed form may still lie nearby. "], "reacting_bonds": {"mechanism_searched": "The reacting Si atom gains F, and the O atom from which it parts gains H. The proton goes by way of NH₃, which takes it and gives up one of its own.", "site_and_mechanism": "by a relay", "bonds_to_form": ["Si81–F116", "N118–H117", "O57–H119"], "bonds_to_break": ["F116–H117", "N118–H119", "Si81–O57"]}, "outcome": "Two saddles were found on the path.", "values": [{"quantity": "barrier", "definition": "The energy of saddle 2 less that of the adsorbed complex. It's the path's largest rise from a minimum to a later saddle. The path itself starts 0.11 eV above the latter, and no barrier between those two was calculated.", "eV": {"r²SCAN+rVV10": 1.63, "CCSD(T) on a cluster": 1.62, "HSE06-D3(BJ)": 1.67, "rev-vdW-DF2": 1.66, "RPBE": 2.06, "ωB97M-V on a cluster": 1.57}, "agreement": "The slab's 3 methods with dispersion span 0.04 eV, or 2% of r²SCAN+rVV10's value.", "zero_point_term_to_add_eV": {"r²SCAN+rVV10": 0.12}}, {"quantity": "saddle's energy from the gas", "definition": "The energy of saddle 2 less that of the reactants apart. It's negative where the saddle lies below the gas's level.", "eV": {"r²SCAN+rVV10": 0.08, "CCSD(T) on a cluster": 0.29, "HSE06-D3(BJ)": 0.18, "rev-vdW-DF2": 0.18, "RPBE": 1.05, "ωB97M-V on a cluster": 0.17}, "agreement": "The slab's 3 methods with dispersion agree on the sign, and span 0.10 eV. RPBE, without dispersion, has the same sign as r²SCAN+rVV10.", "zero_point_term_to_add_eV": {"r²SCAN+rVV10": 0.27}}, {"quantity": "reverse barrier", "definition": "The energy of saddle 2 less that of the path's end. It's the largest such rise on the way back from the path's end.", "eV": {"r²SCAN+rVV10": 0.68, "CCSD(T) on a cluster": 0.63, "HSE06-D3(BJ)": 0.62, "rev-vdW-DF2": 0.61, "RPBE": 0.66, "ωB97M-V on a cluster": 0.57}, "agreement": "The slab's 3 methods with dispersion span 0.07 eV, or 10% of r²SCAN+rVV10's value.", "zero_point_term_to_add_eV": {"r²SCAN+rVV10": 0.05}}, {"quantity": "adsorption energy", "definition": "The energy of the adsorbed complex less that of the reactants apart. It's negative where the gas binds, before it reacts. Only places near the reacting sites were searched.", "eV": {"r²SCAN+rVV10": -1.55, "CCSD(T) on a cluster": -1.32, "HSE06-D3(BJ)": -1.49, "rev-vdW-DF2": -1.48, "RPBE": -1.01, "ωB97M-V on a cluster": -1.4}, "agreement": "The slab's 3 methods with dispersion agree on the sign, and span 0.07 eV, or 5% of r²SCAN+rVV10's value. RPBE, without dispersion, has the same sign as r²SCAN+rVV10.", "zero_point_term_to_add_eV": {"r²SCAN+rVV10": 0.15}}, {"quantity": "reaction energy", "definition": "The energy of the products apart less that of the reactants apart. It's negative where the step releases energy. The surface after was relaxed from this path's end, and may not be in its lowest form.", "eV": {"r²SCAN+rVV10": -0.01, "CCSD(T) on a cluster": 0.07, "HSE06-D3(BJ)": 0.04, "rev-vdW-DF2": 0.06, "RPBE": 0.25, "ωB97M-V on a cluster": 0.02}, "agreement": "The slab's 3 methods with dispersion lie on both sides of zero, and span 0.07 eV.", "zero_point_term_to_add_eV": {"r²SCAN+rVV10": 0.09}}, {"quantity": "reaction energy to the lowest product found", "definition": "The same equation's energy, to the lowest product of a separate search over sites and conformers, which a learned potential proposed and DFT relaxed. No path to that product was calculated. This case's series take this value. Its route or site: by a relay. In it O57 is bonded to H119 and Si53; Si81 is bonded to F115, F116, C78 and C85; F116 is bonded to Si81; H119 is bonded to O57.", "eV": {"r²SCAN+rVV10": -0.18, "HSE06-D3(BJ)": -0.04, "rev-vdW-DF2": -0.12, "RPBE": 0.22}, "agreement": "The slab's 3 methods with dispersion agree on the sign, and span 0.14 eV, or 78% of r²SCAN+rVV10's value. RPBE, without dispersion, has the opposite sign to r²SCAN+rVV10."}, {"quantity": "reaction energy before anything leaves", "definition": "The energy of the path's end less that of the reactants apart.", "eV": {"r²SCAN+rVV10": -0.6, "CCSD(T) on a cluster": -0.34, "HSE06-D3(BJ)": -0.44, "rev-vdW-DF2": -0.43, "RPBE": 0.4, "ωB97M-V on a cluster": -0.4}, "agreement": "The slab's 3 methods with dispersion agree on the sign, and span 0.17 eV, or 28% of r²SCAN+rVV10's value. RPBE, without dispersion, has the opposite sign to r²SCAN+rVV10.", "zero_point_term_to_add_eV": {"r²SCAN+rVV10": 0.22}}, {"quantity": "desorption energy of what leaves", "definition": "The energy of the products apart less that of the path's end. It includes the surface's relaxation afterwards, and no barrier to it was searched for. In r²SCAN+rVV10 its surface after the step lies 0.18 eV above the lowest product found, so a better way to the gas may need up to that much less.", "eV": {"r²SCAN+rVV10": 0.6, "CCSD(T) on a cluster": 0.4, "HSE06-D3(BJ)": 0.48, "rev-vdW-DF2": 0.5, "RPBE": -0.14, "ωB97M-V on a cluster": 0.43}, "agreement": "The slab's 3 methods with dispersion agree on the sign, and span 0.12 eV, or 20% of r²SCAN+rVV10's value. RPBE, without dispersion, has the opposite sign to r²SCAN+rVV10.", "zero_point_term_to_add_eV": {"r²SCAN+rVV10": -0.13}}], "rate_constants": {"about": "log₁₀ of rates in s⁻¹ over one saddle at one site, by harmonic transition-state theory. Each takes its method's energies, and r²SCAN+rVV10's quantum vibrations of the atoms that the zero-point terms cover, with those under 50 cm⁻¹ raised to that. The spread is that of the methods with dispersion. It isn't the whole error, since tunnelling, other paths, anharmonic motion and the other atoms' entropy are left out. None is given where a barrier is too low for the theory, or from a molecule that the method binds by under 3kT. They haven't been checked against measurements, and aren't rates of growth or etching.", "tables": [{"of": "From the adsorbed complex over saddle 2. The molecule can desorb instead, so this doesn't rank gases by how readily they react.", "rates": [{"celsius": 25, "log10_per_second": {"r²SCAN+rVV10": -18.5, "CCSD(T) on a cluster": -18.3, "HSE06-D3(BJ)": -19.2, "rev-vdW-DF2": -19.0, "RPBE": -25.9, "ωB97M-V on a cluster": -17.6}, "spread_in_decades": 1.6}, {"celsius": 250, "log10_per_second": {"r²SCAN+rVV10": -6.1, "CCSD(T) on a cluster": -6.0, "HSE06-D3(BJ)": -6.5, "rev-vdW-DF2": -6.4, "RPBE": -10.3, "ωB97M-V on a cluster": -5.5}, "spread_in_decades": 1.0}, {"celsius": 600, "log10_per_second": {"r²SCAN+rVV10": 0.5, "CCSD(T) on a cluster": 0.5, "HSE06-D3(BJ)": 0.2, "rev-vdW-DF2": 0.3, "RPBE": -2.1, "ωB97M-V on a cluster": 0.8}, "spread_in_decades": 0.6}]}, {"of": "Backwards from the path's end over saddle 2. The molecule can desorb instead, so this doesn't rank gases by how readily they react.", "rates": [{"celsius": 25, "log10_per_second": {"r²SCAN+rVV10": -0.4, "CCSD(T) on a cluster": 0.4, "HSE06-D3(BJ)": 0.6, "rev-vdW-DF2": 0.8, "RPBE": null, "ωB97M-V on a cluster": 1.4}, "spread_in_decades": 1.8}, {"celsius": 250, "log10_per_second": {"r²SCAN+rVV10": 4.7, "CCSD(T) on a cluster": 5.2, "HSE06-D3(BJ)": 5.3, "rev-vdW-DF2": 5.5, "RPBE": null, "ωB97M-V on a cluster": 5.8}, "spread_in_decades": 1.1}, {"celsius": 600, "log10_per_second": {"r²SCAN+rVV10": 7.4, "CCSD(T) on a cluster": 7.7, "HSE06-D3(BJ)": 7.8, "rev-vdW-DF2": 7.9, "RPBE": null, "ωB97M-V on a cluster": 8.1}, "spread_in_decades": 0.7}]}]}, "notes": ["Where two minima follow each other on the path, the saddle between them wasn't located. They can differ in conformation or in bonding."], "states": {"about": "All of these are r²SCAN+rVV10's, unless a key names another method. An atom's number is its place in the cell, and a bonded neighbour is any atom within about 1.3 times the sum of the covalent radii, which at a saddle can be a mere contact. Energies count from the surface before the step, with any arriving gas far away. An imaginary wavenumber is from DFT's curvature along a direction that the optimiser's model gave, so its size is roughly a lower limit. Stiff vibrations are the harmonic ones above 1300 cm⁻¹, of the atoms around the reacting bonds alone. A slab's gap and edges are those of the whole thin slab at its k-points, surface states and underside included, so they aren't the material's own. Where a molecule has no bound empty level, its LUMO is a state of its box. The dipole is the whole cell's, and is positive where its positive end is on top. Bader's charges are from VASP's smooth valence density, in basins that critic2 found, and in tests lay up to 0.23 e from those of our DFT code (about 6% of Si's, and 10% of H's). ", "in_order": [{"state": "the surface before the step", "is": "a minimum", "lengths_Å": {"Si81–O57": 1.63}, "stiff_vibrations_per_cm": [1368, 1382, 3019, 3024, 3078, 3079], "bonded_neighbours_Å": {"O57": "Si53 1.61, Si81 1.63", "Si81": "F115 1.60, O57 1.63, C78 1.83, C85 1.84"}, "bader_charges_e": {"O57": -1.63, "Si81": 3.04}, "gap_eV": {"r²SCAN+rVV10": 6.29, "HSE06-D3(BJ)": 7.1}, "band_edges_from_the_vacuum_eV": {"r²SCAN+rVV10": {"highest_filled": -7.67, "lowest_empty": -1.38}, "HSE06-D3(BJ)": {"highest_filled": -8.38, "lowest_empty": -1.28}}, "dipole_e_Å": 0.11, "angles_deg": {"Si81–O57–Si53": 134}}, {"state": "the first arriving gas", "is": "a molecule of HF", "lengths_Å": {"F116–H117": 0.92}, "stiff_vibrations_per_cm": [4055], "bonded_neighbours_Å": {"F116": "H117 0.92", "H117": "F116 0.92"}, "bader_charges_e": {"F116": -0.77, "H117": 0.77}, "homo_lumo_gap_eV": {"r²SCAN+rVV10": 9.72, "HSE06-D3(BJ)": 10.73}}, {"state": "the second arriving gas", "is": "a molecule of NH₃", "lengths_Å": {"N118–H119": 1.01}, "stiff_vibrations_per_cm": [1663, 1665, 3449, 3570, 3574], "bonded_neighbours_Å": {"N118": "H120 1.01, H119 1.01, H121 1.01", "H119": "N118 1.01"}, "bader_charges_e": {"N118": -1.23, "H119": 0.41}, "homo_lumo_gap_eV": {"r²SCAN+rVV10": 6.21, "HSE06-D3(BJ)": 6.75}}, {"state": "the adsorbed complex", "is": "a minimum off the path, the lowest that was found with the gas whole, which may lie at another site", "energy_eV": -1.55, "lengths_Å": {"N118–H117": 1.37, "F116–H117": 1.08, "N118–H119": 1.02, "F116–H104": 1.66, "H120–O106": 2.02}, "bonded_neighbours_Å": {"H104": "O100 0.98", "O106": "H109 0.96, Si83 1.63", "F116": "H117 1.08", "H117": "F116 1.08", "N118": "H121 1.01, H119 1.02, H120 1.02", "H119": "N118 1.02", "H120": "N118 1.02"}, "bader_charges_e": {"H104": 0.7, "O106": -1.47, "F116": -0.82, "H117": 0.69, "N118": -1.3, "H119": 0.47, "H120": 0.5, "sum over the atoms from the gas": 0.0}, "gap_eV": {"r²SCAN+rVV10": 6.33, "HSE06-D3(BJ)": 7.09}, "dipole_e_Å": 0.42}, {"state": "the path's start", "is": "a minimum", "energy_eV": -1.44, "lengths_Å": {"Si81–F116": 4.73, "N118–H117": 1.37, "O57–H119": 3.96, "F116–H117": 1.07, "N118–H119": 1.02, "Si81–O57": 1.63}, "bonded_neighbours_Å": {"O57": "Si53 1.61, Si81 1.63", "Si81": "F115 1.62, O57 1.63, C78 1.82, C85 1.83", "F116": "H117 1.07", "H117": "F116 1.07", "N118": "H121 1.01, H119 1.02, H120 1.02", "H119": "N118 1.02"}, "bader_charges_e": {"O57": -1.63, "Si81": 3.04, "F116": -0.82, "H117": 0.69, "N118": -1.31, "H119": 0.48, "sum over the atoms from the gas": 0.0}, "gap_eV": {"r²SCAN+rVV10": 6.23, "HSE06-D3(BJ)": 6.96}, "dipole_e_Å": 0.49}, {"state": "saddle 1", "is": "a saddle", "energy_eV": -0.52, "lengths_Å": {"Si81–F116": 2.18, "N118–H117": 1.21, "O57–H119": 3.95, "F116–H117": 1.23, "N118–H119": 1.03, "Si81–O57": 1.68}, "angles_deg": {"H117–F116–Si81": 99, "O57–Si81–F116": 154, "F116–H117–N118": 175, "H119–N118–H117": 108, "N118–H119–O57": 103, "Si81–O57–H119": 58}, "imaginary_wavenumber_per_cm": 204, "bonded_neighbours_Å": {"O57": "Si53 1.60, Si81 1.68", "Si81": "F115 1.65, F116 2.18, O57 1.68, C78 1.83, C85 1.87", "F116": "H117 1.23, Si81 2.18", "H117": "N118 1.21, F116 1.23", "N118": "H121 1.01, H120 1.02, H119 1.03, H117 1.21", "H119": "N118 1.03"}, "bader_charges_e": {"O57": -1.62, "Si81": 3.03, "F116": -0.8, "H117": 0.63, "N118": -1.33, "H119": 0.55}, "gap_eV": {"r²SCAN+rVV10": 5.61, "HSE06-D3(BJ)": 6.28}, "dipole_e_Å": 0.72}, {"state": "intermediate 1", "is": "a minimum", "energy_eV": -0.66, "lengths_Å": {"Si81–F116": 1.8, "N118–H117": 1.06, "O57–H119": 3.88, "F116–H117": 1.58, "N118–H119": 1.04, "Si81–O57": 1.72}}, {"state": "intermediate 2", "is": "a minimum", "energy_eV": -1.03, "lengths_Å": {"Si81–F116": 1.71, "N118–H117": 1.01, "O57–H119": 3.76, "F116–H117": 3.24, "N118–H119": 1.04, "Si81–O57": 1.66}}, {"state": "saddle 2", "is": "a saddle", "energy_eV": 0.08, "lengths_Å": {"Si81–F116": 1.65, "N118–H117": 1.01, "O57–H119": 1.58, "F116–H117": 4.05, "N118–H119": 1.09, "Si81–O57": 2.31}, "angles_deg": {"H117–F116–Si81": 49, "O57–Si81–F116": 175, "F116–H117–N118": 116, "H119–N118–H117": 109, "N118–H119–O57": 176, "Si81–O57–H119": 86}, "bonded_neighbours_Å": {"O57": "Si53 1.58", "Si81": "F115 1.63, F116 1.65, C78 1.80, C85 1.84", "F116": "Si81 1.65", "H117": "N118 1.01", "N118": "H117 1.01, H120 1.03, H121 1.03, H119 1.09", "H119": "N118 1.09"}, "bader_charges_e": {"O57": -1.54, "Si81": 3.04, "F116": -0.87, "H117": 0.5, "N118": -1.37, "H119": 0.57}, "gap_eV": {"r²SCAN+rVV10": 5.42, "HSE06-D3(BJ)": 6.19}, "dipole_e_Å": 0.75}, {"state": "the path's end", "is": "a minimum", "energy_eV": -0.6, "lengths_Å": {"Si81–F116": 1.61, "N118–H117": 1.02, "O57–H119": 1.02, "F116–H117": 4.72, "N118–H119": 1.65, "Si81–O57": 3.66}, "bonded_neighbours_Å": {"O57": "H119 1.02, Si53 1.60", "Si81": "F115 1.60, F116 1.61, C78 1.81, C85 1.83", "F116": "Si81 1.61", "H117": "N118 1.02", "N118": "H120 1.01, H117 1.02, H121 1.02", "H119": "O57 1.02"}, "bader_charges_e": {"O57": -1.53, "Si81": 3.04, "F116": -0.86, "H117": 0.46, "N118": -1.31, "H119": 0.68}, "gap_eV": {"r²SCAN+rVV10": 6.03, "HSE06-D3(BJ)": 6.87}, "dipole_e_Å": 0.36}, {"state": "the surface after the step", "is": "a minimum", "lengths_Å": {"Si81–F116": 1.61, "O57–H119": 0.97, "Si81–O57": 3.45}, "stiff_vibrations_per_cm": [1370, 1387, 3014, 3017, 3059, 3084, 3742], "bonded_neighbours_Å": {"O57": "H119 0.97, Si53 1.62", "Si81": "F115 1.59, F116 1.61, C78 1.81, C85 1.83", "F116": "Si81 1.61", "H119": "O57 0.97"}, "bader_charges_e": {"O57": -1.48, "Si81": 3.05, "F116": -0.86, "H119": 0.68}, "gap_eV": {"r²SCAN+rVV10": 6.36, "HSE06-D3(BJ)": 7.21}, "band_edges_from_the_vacuum_eV": {"r²SCAN+rVV10": {"highest_filled": -7.75, "lowest_empty": -1.39}, "HSE06-D3(BJ)": {"highest_filled": -8.52, "lowest_empty": -1.31}}, "dipole_e_Å": 0.13}, {"state": "the leaving gas", "is": "a molecule of NH₃", "lengths_Å": {"N118–H117": 1.01}, "stiff_vibrations_per_cm": [1661, 1662, 3443, 3564, 3565], "bonded_neighbours_Å": {"H117": "N118 1.01", "N118": "H121 1.01, H120 1.01, H117 1.01"}, "bader_charges_e": {"H117": 0.39, "N118": -1.2}, "homo_lumo_gap_eV": {"r²SCAN+rVV10": 6.21, "HSE06-D3(BJ)": 6.76}}]}, "structures": {"about": "Positions in Å of the reacting groups and the atoms that hold them, with the vacuum along +z. The minima and saddles are r²SCAN+rVV10's. The slab is periodic in its plane, so two bonded atoms may be printed a cell apart.", "the path's start": "Si53 6.31 9.88 11.31; O57 5.29 11.06 11.69; C78 3.77 13.30 12.64; Si81 5.16 12.15 12.89; C85 6.72 13.07 13.18; F115 4.86 11.30 14.24; F116 9.24 12.62 15.23; H117 8.56 11.81 15.45; N118 7.69 10.80 15.76; H119 6.77 10.92 15.36; H120 8.04 9.89 15.44; H121 7.59 10.75 16.77", "saddle 1": "Si53 6.29 10.01 11.30; O57 5.42 11.34 11.52; C78 3.77 13.37 12.66; Si81 5.07 12.12 12.96; C85 6.71 12.99 13.21; F115 4.32 10.78 13.57; F116 5.07 12.34 15.13; H117 5.59 11.27 15.43; N118 6.06 10.17 15.62; H119 5.56 9.50 15.02; H120 7.05 10.09 15.36; H121 5.96 9.89 16.59", "saddle 2": "Si53 6.53 9.90 11.45; O57 5.61 10.85 12.31; C78 4.51 13.30 11.89; Si81 5.37 12.87 13.41; C85 7.21 12.89 13.26; F115 4.59 11.89 14.46; F116 5.17 14.23 14.32; H117 5.93 10.42 15.43; N118 6.16 9.77 14.68; H119 5.95 10.25 13.73; H120 7.13 9.44 14.73; H121 5.54 8.94 14.70", "the path's end": "Si53 6.34 9.80 11.29; O57 5.14 10.77 11.69; C78 4.16 13.51 12.23; Si81 5.08 13.77 13.78; C85 6.79 13.27 13.36; F115 4.49 13.07 15.09; F116 5.13 15.30 14.28; H117 3.33 10.94 14.42; N118 4.22 10.52 14.19; H119 4.76 10.69 12.64; H120 4.88 10.83 14.90; H121 4.15 9.51 14.27"}, "run_times": ["relaxations with the learned potential PET-MAD and D3(BJ) (115 atoms): 46 s on 8 vCPUs (Intel Xeon).", "search for the lowest product with the learned potential PET-MAD and D3(BJ), 2 runs (117 to 121 atoms): 381 to 623 s each on 16 vCPUs (AMD EPYC).", "search for the step's paths with the learned potential PET-MAD and D3(BJ) (121 atoms): 6,133 s on 16 vCPUs (AMD EPYC).", "starts for a second search with the learned potential PET-MAD and D3(BJ) (121 atoms): 304 s on 8 vCPUs (AMD EPYC).", "searches for saddles and their ends with a learned potential, and not DFT (121 atoms): 121 s on one shared H100.", "single points on a second search's paths with the learned potential PET-MAD and D3(BJ) (121 atoms): 113 s on 4 vCPUs (AMD EPYC).", "first guesses at the step's saddles with the learned potential PET-MAD and D3(BJ) (117 atoms): 297 s on 16 vCPUs (Intel Xeon).", "relaxations with a learned potential, and not DFT (117 atoms): 64 s on one shared H100.", "checks of the proposed structures with the learned potential PET-MAD and D3(BJ) (117 atoms): 43 s on 8 vCPUs (AMD EPYC).", "search for adsorbed complexes with the learned potential PET-MAD and D3(BJ), 2 runs (121 atoms): 708 to 1,152 s each on 16 vCPUs (AMD EPYC).", "single points of a molecule or a capped cluster in HSE06-D3(BJ), ωB97M-V, r²SCAN+rVV10, in a triple-zeta basis, in PySCF, 10 runs (2 to 21 atoms): 8 to 160 s each on 8 vCPUs (AMD EPYC, Intel Xeon).", "CCSD(T) of a molecule or a capped cluster in a triple-zeta basis, with MP2 in a quadruple-zeta one, in PySCF, 4 runs (2 to 15 atoms): 7 to 152 s each on 8 vCPUs (AMD EPYC).", "CCSD(T) of a molecule or a capped cluster in a triple-zeta basis, with MP2 in a quadruple-zeta one, in PySCF, 6 runs (17 to 21 atoms): 213 to 660 s each on 16 vCPUs (AMD EPYC, Intel Xeon)."]}